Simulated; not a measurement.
{"formula": "SnO2", "space_group": "P4_2/mnm", "property": "relaxed structure and ground state", "method": {"name": "PBEsol", "program": "VASP 6.6.1", "in_general": "The crystal is relaxed with density functional theory in VASP, a plane-wave PAW code, using PBEsol, a GGA functional, with spin. DFT starts from a learned potential's guess (PET-MAD or PET-OMat) where that lies near the starting structure, and from the starting structure too where the guess goes far. A few collinear magnetic orders are tried wherever a moment survives, and the relaxation keeps the starting symmetry unless such an order lowers it. All this is at 0 K, for perfectly ordered crystals, without zero-point energy, spin–orbit coupling, a Hubbard U or long-range dispersion forces. VASP gives the energies, forces and stresses, and our own optimiser moves the atoms and the cell, with the stress corrected for the finite cutoff."}, "values": {"volume_Å3_per_atom": 12.17, "density_g_per_cm3": 6.85, "formation_energy_eV_per_atom": -1.737, "band_gap_eV": 0.92, "least_direct_gap_eV": 0.92, "magnetic_order": "none"}, "structure": {"cell": {"a": 4.77, "c": 3.211}, "sites": [["Sn", "2a", 0, 0, 0], ["O", "4f", 0.3063, 0.3063, 0]], "relaxed_in": "PBEsol", "starting_structure": "a measured one from the Crystallography Open Database", "before_relaxation": {"space_group": "P4_2/mnm", "cell": {"a": 4.737, "c": 3.186}, "sites": [["Sn", "2a", 0, 0, 0], ["O", "4f", 0.3056, 0.3056, 0]]}}, "measured": ["Measured at an unlisted temperature: a = 4.737 Å and c = 3.186 Å (Bolzan et al., Acta Crystallographica B, 1997; COD 2101853). The relaxed volume is 2.2% larger. In the measured cell, the relaxed fractional coordinates put every atom within 0.01 Å of its measured place."], "notes_on_the_results": {"notes": ["Relaxed SnO₂: space group P4_2/mnm, 6 atoms in the primitive cell, 12.17 Å³ per atom, 6.85 g/cm³", "Neighbours: Sn has 6 O at 2.07 Å [SnO₆ octahedron, angles 78 to 102°]. O has 3 Sn at 2.07 Å. The shortest Sn–Sn distance is 3.21 Å.", "Formation energy: −1.737 eV per atom, from white Sn (space group I4_1/amd; PBEsol puts this form 30 meV per atom lower than grey Sn) and O₂ molecules.", "Magnetism: no moments survive from a start with parallel spins.", "Band gap (PBEsol): 0.92 eV, direct, at Γ."]}, "run_times": {"this_calculation": ["VASP, PBEsol single point, 2 runs (6 atoms): 13 s (72 k-points, spin-polarised, light settings) and 17 s (300 k-points) on 16 vCPUs.", "The learned potential PET-OMat, finite-difference Hessian to precondition DFT's relaxation (6 atoms): 8 s on 4 vCPUs (AMD EPYC).", "VASP, PBEsol relaxation (6 atoms, 175 k-points, 3 steps): 32 s on 16 vCPUs (AMD EPYC).", "VASP, PBEsol single point with band energies (6 atoms, 300 k-points, bands at 168 k-points): 27 s on 16 vCPUs (AMD EPYC).", "Together these used 24 vCPU-minutes."]}}